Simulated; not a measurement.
{"formula": "Zr13Zn2", "space_group": "P-1", "property": "plasma frequency and Fermi velocity", "method": {"name": "r²SCAN", "program": "The DFT code and BoltzTraP2 26.3.1", "known_error": "In our tests on 28 metals, its plasma frequencies missed the measured ones by 13% in the median and were mostly too high, most of all in the magnets Fe and FeSn, at 1.7 and 2.6 times the measured."}, "notes": ["BoltzTraP2 interpolated the bands from 6822 irreducible k-points. The sums over the Fermi surface are at 300 K, without spin–orbit coupling. The plasma frequency is Drude's, unscreened. All electrons are taken to have one mean free path λ, which isn't calculated. Correlations that make electrons heavier are left out."], "structure": {"cell": {"a": 5.892, "b": 7.849, "c": 8.024, "alpha": 65.03, "beta": 80.87, "gamma": 81.92}, "sites": [["Zr", "1a", 0, 0, 0], ["Zr", "2i", 0.1061, 0.437, 0.7445], ["Zr", "2i", 0.2016, 0.1981, 0.2015], ["Zr", "2i", 0.2814, 0.6259, 0.9756], ["Zr", "2i", 0.2929, 0.9534, 0.6277], ["Zr", "2i", 0.3933, 0.3963, 0.4019], ["Zr", "2i", 0.4724, 0.8319, 0.1828], ["Zn", "2i", 0.0796, 0.773, 0.4328]], "relaxed_in": "r²SCAN", "starting_structure": "a calculated one from the Alexandria database"}, "values": {"plasma_frequency_eV": 1.84, "rms_fermi_velocity_1e5_m_per_s": 1.89, "resistivity_times_mean_free_path_1e-16_ohm_m2": 29.3, "lowest_plasma_frequency_eV": 1.69, "highest_plasma_frequency_eV": 2.01, "resistivity_times_mean_free_path_along_best_axis_1e-16_ohm_m2": 25.6, "resistivity_times_mean_free_path_along_worst_axis_1e-16_ohm_m2": 33.5}, "ground_state": {"method": "r²SCAN", "program": "dft", "energy_above_hull_meV_per_atom": 47, "magnetic_order": "none"}, "notes_on_the_results": {"notes": ["The plasma frequency is 2.01 eV at 10° from [011], 1.82 at 12° from a and 1.69 at 15° from [01−1], with a root mean square of 1.84. On their own k-mesh, these sums have 0.81 states per eV and atom at the Fermi level.", "The resistivity times λ is 25.6 × 10⁻¹⁶ Ω m² at 12° from [011], 30.0 at 20° from a and 33.5 at 15° from [11−1], with a harmonic mean of 29.3."]}, "run_times": {"this_property": ["r²SCAN single point with band energies, 15 runs (15 atoms, 140 k-points): from 23 s (bands at 122 k-points) to 2.2 min (bands at 882 k-points) on 16 vCPUs (AMD EPYC), summing to 15 min.", "BoltzTraP2, band interpolation and Boltzmann transport, 4 runs (15 atoms, 10 bands): from 4 s (122 irreducible k-points) to 38 s (2,468 irreducible k-points) on 4 vCPUs (AMD EPYC), summing to 52 s.", "BoltzTraP2, band interpolation and Boltzmann transport (15 atoms, 10 bands, 6,822 irreducible k-points): 2.0 min on 32 vCPUs (AMD EPYC).", "Together these used 5.3 vCPU-hours."]}}